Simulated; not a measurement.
{"formula": "CuZn5", "space_group": "P-62m", "property": "electric field gradients and quadrupole couplings", "method": {"name": "r²SCAN", "program": "dft", "known_error": "In our tests on 74 crystals, 83 quadrupole couplings of various elements lay typically 10% from the measured ones, and within 25% four times in five, though small ones can be far off."}, "notes": ["The gradients are for atoms at rest. Vzz is the tensor's principal value of largest size. A coupling is the size of eQVzz/h, for the isotope's tabulated quadrupole moment Q (Stone, IAEA, INDC(NDS)-0833, 2021). A site's number counts its element's sites in the structure's order."], "caution": "Some of these results are doubtful; see the notes after them.", "structure": {"cell": {"a": 4.691, "c": 4.221}, "sites": [["Cu", "1a", 0, 0, 0], ["Zn", "2c", "1/3", "2/3", 0], ["Zn", "3g", 0.3263, 0, 0.5]], "relaxed_in": "r²SCAN", "starting_structure": "a calculated one from the Open Quantum Materials Database"}, "values": {"sites": {"Cu": {"Vzz_1e21_V_per_m2": 0.08, "asymmetry": 0.0, "Vzz_axis": "along c", "isotope": "63Cu", "quadrupole_coupling_size_MHz": 0.403, "highest_NQR_line_MHz": 0.201}, "Zn1": {"Vzz_1e21_V_per_m2": null}, "Zn2": {"Vzz_1e21_V_per_m2": -1.43, "asymmetry": 0.56, "isotope": "67Zn", "quadrupole_coupling_size_MHz": 4.22, "highest_NQR_line_MHz": 1.2}}}, "ground_state": {"method": "r²SCAN", "program": "dft", "energy_above_hull_meV_per_atom": 0, "magnetic_order": "none"}, "notes_on_the_results": {"notes": ["In 10²¹ V/m², Vzz comes out as +0.02 (asymmetry 0.00) at Zn1. That isn't given as a value, since it changes much with the k-points.", "At Cu, a coarser mesh of k-points changes the gradient by 12%.", "By Löwdin's projections, Cu's d orbitals hold 9.82 electrons, and dxy + dx²−y² − (dxz + dyz)/2 − dz² is +0.01, with z along the axis of Vzz. These counts move charge from anions to cations, so they compare only between sites with like neighbours, and to about 0.03 electron. A positive imbalance makes Vzz more positive, but uneven p orbitals, which aren't counted, often outweigh it.", "At Zn2, a coarser mesh of k-points may change the gradient by up to a quarter, or by 0.04 × 10²¹ V/m² where it is small."]}, "run_times": {"this_property": ["r²SCAN single point with electric field gradients, 2 runs (6 atoms): 23 s (2,940 k-points) and 39 s (5,700 k-points) on 4 vCPUs (AMD EPYC).", "r²SCAN single point (6 atoms, 1,452 k-points): 19 s on 4 vCPUs (AMD EPYC).", "Together these used 5.4 vCPU-minutes."]}}